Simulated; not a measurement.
{"formula": "PtCu3", "space_group": "Pm-3m", "property": "plasma frequency and Fermi velocity", "method": {"name": "r²SCAN", "program": "The DFT code and BoltzTraP2 26.3.1", "known_error": "In our tests on 28 metals, its plasma frequencies missed the measured ones by 13% in the median and were mostly too high, most of all in the magnets Fe and FeSn, at 1.7 and 2.6 times the measured."}, "notes": ["BoltzTraP2 interpolated the bands from 168 irreducible k-points. The sums over the Fermi surface are at 300 K, without spin–orbit coupling. The plasma frequency is Drude's, unscreened. All electrons are taken to have one mean free path λ, which isn't calculated. Correlations that make electrons heavier are left out."], "values": {"plasma_frequency_eV": 6.76, "rms_fermi_velocity_1e5_m_per_s": 7.42, "resistivity_times_mean_free_path_1e-16_ohm_m2": 8.9}, "structure": {"cell": {"a": 3.684}, "sites": [["Pt", "1a", 0, 0, 0], ["Cu", "3c", 0, 0.5, 0.5]], "relaxed_in": "r²SCAN", "starting_structure": "a calculated one from the Materials Project"}, "ground_state": {"method": "r²SCAN", "program": "dft", "energy_above_hull_meV_per_atom": 0, "magnetic_order": "none"}, "run_times": {"this_property": ["r²SCAN single point with band energies, 3 runs (4 atoms, 864 k-points): from 10 s (bands at 320 k-points) to 15 s (bands at 168 k-points) on 4 vCPUs, summing to 36 s.", "BoltzTraP2, band interpolation and Boltzmann transport, 2 runs (4 atoms, 6 bands): 14 s (70 irreducible k-points) and 14 s (168 irreducible k-points) on 4 vCPUs.", "Together these used 4.3 vCPU-minutes."]}}